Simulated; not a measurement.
{"formula": "TiSnS2", "space_group": "R-3m", "property": "band gap", "method": {"name": "HSE06, without phonons or spin–orbit coupling", "program": "dft", "known_error": "In our tests HSE06 closed several narrow gaps, of up to 0.3 eV, and an optical one of 0.75 eV. A zero can also be false where the real crystal has a lower symmetry."}, "notes": ["The calculation keeps the crystal's symmetry, so it could miss a gap that needs orbitals or charges to order, or atoms to pair."], "values": {"band_gap_eV": 0.0, "band_gap_with_spin_orbit_eV": null}, "structure": {"cell": {"a": 3.397, "c": 25.475}, "sites": [["Ti", "3a", 0, 0, 0], ["Sn", "3b", 0, 0, 0.5], ["S", "6c", 0, 0, 0.3897]], "relaxed_in": "r²SCAN", "starting_structure": "a calculated one from the Alexandria database"}, "ground_state": {"method": "r²SCAN", "program": "dft", "energy_above_hull_meV_per_atom": 35, "band_gap_eV": 0.0, "band_gap_with_spin_orbit_eV": 0.0, "magnetic_order": "none"}, "notes_on_the_results": {"notes": ["HSE06 with spin–orbit coupling wasn't run, since so plain a metal would have no gap with it either."]}, "run_times": {"this_property": ["HSE06 single point with band energies (4 atoms, 256 k-points, bands at 6 k-points): 14 s on 16 vCPUs (AMD EPYC).", "HSE06 single point (4 atoms, 256 k-points): 9 s on 16 vCPUs (AMD EPYC).", "Together these used 6.1 vCPU-minutes."]}}